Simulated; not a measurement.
{"formula": "MnAu4In", "space_group": "P4/mmm", "property": "Bader charges", "method": {"name": "r²SCAN, with Bader's analysis of the density", "program": "our DFT code", "known_error": "In our tests on over 100 crystals, our DFT code's and VASP's mean charges of an element differed by 0.01 e in the median, and by about 0.3 e at most, in perchlorates, where our DFT code's match a calculation with all the electrons."}, "notes": ["A Bader charge is not an oxidation state: in a salt it's usually smaller, and in an alloy it also counts how the atoms share the space.", "Our own script averages the atoms' charges, and gives any maximum of the density on a bond between two like atoms of a non-metal or metalloid to those atoms.", "Electrons between the atoms, as in an electride, count as an atom's unless the density has a maximum there.", "The values leave out spin–orbit coupling.", "The remaining notes are on the crystal's structure and ground state.", "r²SCAN can give a metal moments that are too large, or that the real one lacks, and can choose the wrong order."], "caution": "The crystal's structure or ground state is in some doubt; see the notes after the results.", "structure": {"cell": {"a": 3.541, "c": 8.624}, "sites": [["Mn", "1a", 0, 0, 0], ["Au", "2g", 0, 0, 0.3276], ["Au", "2h", 0.5, 0.5, 0.1584], ["In", "1d", 0.5, 0.5, 0.5]], "relaxed_in": "r²SCAN", "starting_structure": "a calculated one from the Alexandria database"}, "values": {"mean_charges_e": {"Mn": 1.07, "Au": -0.49, "In": 0.9}, "mean_basin_volumes_Å3": {"Mn": 11.4, "Au": 20.3, "In": 15.5}}, "ground_state": {"method": "r²SCAN", "program": "our DFT code", "energy_above_hull_meV_per_atom": 38, "magnetic_order": "antiferromagnetic"}, "notes_on_the_results": {"notes": ["The remaining notes are on the crystal's structure and ground state.", "Against the structure on which the magnetic orders were first compared, the lowest one's relaxation strains the crystal by up to 2.4%."]}, "run_times": {"this_property": ["Our DFT code, r²SCAN single point with Bader charges (12 atoms, 392 k-points, spin-polarised): 22 s on 16 vCPUs (AMD EPYC)."]}}